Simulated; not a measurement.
{"formula": "Nb2VMo3", "space_group": "P4/mmm", "property": "relaxed structure and formation energy", "method": {"name": "r²SCAN", "program": "dft", "known_error": "On alloys and other crystals with few anions or none in our tests, it missed measured formation enthalpies by 0.05 eV per atom and volumes by 1.5% on average. Its competing phases and elements may have used any of our builds. Put on one zero, their energies agreed within 0.13 meV per atom in nine of ten, but about one magnetic run in fifty ended in another state."}, "notes": ["A learned potential took the relaxation's first steps, and DFT finished it. No distortion of lower symmetry was looked for, except any that an order of spins or orbitals brings, so the crystal may be unstable against one.", "The hull is built from a list of measured and predicted phases of these elements, in the same method. Most of those were relaxed by a learned potential and then loosely by DFT, which in a few left the potential's cell as it was.", "In our tests the cohesive energies of 22 transition metals missed by 0.4 eV per atom on average, and a compound carries its elements' errors in proportion.", "The states at the Fermi level are averaged over about 0.1 eV.", "A label such as Mo1 counts that element's sites, in the structure's order.", "The formation energy is relative to bcc Nb, bcc V and bcc Mo.", "Our list of phases has no other structure of this formula, so none was compared."], "structure": {"cell": {"a": 3.169, "c": 9.503}, "sites": [["Nb", "2g", 0, 0, 0.3294], ["V", "1a", 0, 0, 0], ["Mo", "1d", 0.5, 0.5, 0.5], ["Mo", "2h", 0.5, 0.5, 0.1578]], "relaxed_in": "r²SCAN", "before_relaxation": {"source": "a calculated one from the Alexandria database", "space_group": "P4/mmm", "cell": {"a": 3.188, "c": 9.529}, "sites": [["Nb", "2g", 0, 0, 0.3294], ["V", "1a", 0, 0, 0], ["Mo", "1d", 0.5, 0.5, 0.5], ["Mo", "2h", 0.5, 0.5, 0.1576]]}}, "values": {"formation_energy_eV_per_atom": -0.101, "energy_above_hull_meV_per_atom": 29, "cohesive_energy_eV_per_atom": 5.84, "band_gap_eV": 0.0, "states_at_fermi_level_per_eV_per_atom": 0.61, "unenhanced_sommerfeld_coefficient_mJ_per_K2_per_mol_of_atoms": 1.45, "density_g_per_cm3": 9.13, "volume_Å3_per_atom": 15.91, "magnetic_order": "none", "dimensions_of_bonding": 3, "is_polar": false, "nearest_neighbours_Å": {"V–Mo": 2.7, "Nb–Mo": 2.77}, "neighbours": {"Nb": "8 Mo at 2.77 Å, 1 V at 3.13 Å and 5 Nb (4 at 3.17 and 1 at 3.24 Å)", "V": "8 Mo at 2.70 Å, 2 Nb at 3.13 Å and 4 V at 3.17 Å", "Mo1": "8 Nb at 2.77 Å and 6 Mo (4 at 3.17 and 2 at 3.25 Å)", "Mo2": "4 V at 2.70 Å, 4 Nb at 2.77 Å and 6 Mo (1 at 3.00, 4 at 3.17 and 1 at 3.25 Å)"}, "lowest_mixture_of_other_formulas": [{"formula": "NbMo", "space_group": "Pm-3m", "share_of_atoms": 0.667, "formation_energy_eV_per_atom": -0.13, "structure_is_from": "OQMD"}, {"formula": "VMo", "space_group": "Pm-3m", "share_of_atoms": 0.333, "formation_energy_eV_per_atom": -0.13, "structure_is_from": "OQMD"}], "energy_above_that_mixture_meV_per_atom": 29}, "notes_on_the_results": {"notes": ["The relaxed crystal is itself among the listed phases, one from Alexandria.", "No lower state came from starting with parallel or opposed spins."]}, "run_times": {"relaxation_and_ground_state": ["The learned potential PET-OMat, first guess at the structure, which DFT may not use (6 atoms): 11 s on 4 vCPUs (Intel Xeon).", "r²SCAN single point, 12 runs: from 6 s (6 atoms, 100 k-points, spin-polarised) to 22 s (12 atoms, 200 k-points, spin-polarised, light settings) on 4 vCPUs (AMD EPYC), summing to 2.4 min.", "r²SCAN relaxation (6 atoms, 392 k-points, 4 steps): 14 s on 4 vCPUs (AMD EPYC).", "r²SCAN relaxation (6 atoms, 968 k-points, 4 steps): 9 s on 16 vCPUs (AMD EPYC).", "r²SCAN single point with band energies (6 atoms, 432 k-points, bands at 234 k-points): 16 s on 4 vCPUs (AMD EPYC).", "Together these used 15 vCPU-minutes."]}}